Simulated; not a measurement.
{"formula": "Na2CdSnS4", "space_group": "I-4", "property": "relaxed structure and ground state", "method": {"name": "RPBE", "program": "dft", "in_general": "The crystal is relaxed with density functional theory in a plane-wave PAW code, using RPBE, a GGA functional, with spin. DFT starts from a learned potential's guess (PET-MAD or PET-OMat) where that lies near the starting structure, and from the starting structure too where the guess goes far. A few collinear magnetic orders are tried wherever a moment survives, and the relaxation keeps the starting symmetry unless such an order lowers it. All this is at 0 K, for perfectly ordered crystals, without zero-point energy, spin–orbit coupling, a Hubbard U or long-range dispersion forces."}, "values": {"volume_Å3_per_atom": 29.04, "density_g_per_cm3": 2.9, "formation_energy_eV_per_atom": -0.79, "band_gap_eV": 2.0, "least_direct_gap_eV": 2.0, "magnetic_order": "none"}, "structure": {"cell": {"a": 6.47, "c": 11.1}, "sites": [["Na", "2a", 0, 0, 0], ["Na", "2c", 0, 0.5, 0.25], ["Cd", "2b", 0, 0, 0.5], ["Sn", "2d", 0, 0.5, 0.75], ["S", "8g", 0.2084, 0.2644, 0.628]], "relaxed_in": "RPBE", "starting_structure": "a calculated one from the Materials Project", "before_relaxation": {"space_group": "C2", "cell": {"a": 9.004, "b": 10.498, "c": 6.467, "beta": 133.8}, "sites": [["Na", "2a", 0, 0, 0], ["Na", "2b", 0, 0.2537, 0.5], ["Cd", "2a", 0, 0.4873, 0], ["Sn", "2b", 0, 0.7374, 0.5], ["S", "4c", 0.2115, 0.6117, 0.4719], ["S", "4c", 0.2296, 0.8597, 0.9403]]}}, "notes_on_the_results": {"notes": ["Relaxed Na₂CdSnS₄: space group I-4, 8 atoms in the primitive cell, 29.04 Å³ per atom, 2.90 g/cm³", "The crystal began in space group C2 with 8 atoms in the primitive cell, and ended within 0.03 Å of this higher symmetry.", "Neighbours: Na1 has 4 S at 2.81 Å [NaS₄ tetrahedron, angles 105 to 119°]. Na2 has 4 S at 2.88 Å [NaS₄ tetrahedron, angles 103 to 124°]. Cd has 4 S at 2.60 Å [CdS₄ tetrahedron, angles 107 to 114°]. Sn has 4 S at 2.44 Å [SnS₄ tetrahedron]. S has 1 Sn at 2.44 Å, 1 Cd at 2.60 Å and 2 Na at 2.81 and 2.88 Å.", "Formation energy: −0.790 eV per atom, from bcc Na (space group Im-3m), hcp Cd (space group P6_3/mmc), grey Sn (space group Fd-3m) and orthorhombic S₈ (space group Fddd).", "Magnetism: no moments survive from a start with parallel spins.", "Band gap (RPBE): 2.00 eV, direct, at Γ."]}, "run_times": {"this_calculation": ["RPBE single point (8 atoms, 48 k-points, spin-polarised): 6 s on 4 vCPUs (AMD EPYC).", "RPBE relaxation, 2 runs (8 atoms): 11 s (36 k-points, 5 steps) and 16 s (48 k-points, 7 steps) on 4 vCPUs (AMD EPYC).", "RPBE relaxation (8 atoms, 180 k-points, 2 steps): 7 s on 16 vCPUs (AMD EPYC).", "RPBE single point with band energies, 2 runs (8 atoms, 36 k-points): 4 s (bands at 5 k-points) and 13 s (bands at 109 k-points) on 4 vCPUs (AMD EPYC).", "Together these used 5.2 vCPU-minutes."]}}